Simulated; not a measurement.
{"formula": "Ti2CrCoIr2Ga2", "space_group": "P-4m2", "property": "magnetic moments under pressure", "method": {"name": "r²SCAN, from cells of slightly less and more volume with the shape and atoms relaxed, at 0 K", "program": "dft", "known_error": "In our tests of r²SCAN on three strongly magnetic metals, the net moment's fall with pressure was within 12% of the measured one in two of them, but three times too small in YFe₂, and in 29 crystals whose d ln m/d ln V was 1 or more, another meta-GGA found no magnetic order in half, and typically differed by a factor of two in the rest."}, "notes": ["The values leave out spin–orbit coupling.", "The remaining notes are on the crystal's structure and ground state.", "r²SCAN can give a metal moments that are too large, or that the real one lacks, and can choose the wrong order."], "values": {"log_moment_slope_with_log_volume": 1.41, "hydrostatic_bulk_modulus_GPa": 193}, "structure": {"cell": {"a": 4.265, "c": 6.093}, "sites": [["Ti", "2g", 0, 0.5, 0.258], ["Cr", "1a", 0, 0, 0], ["Co", "1c", 0.5, 0.5, 0.5], ["Ir", "1b", 0.5, 0.5, 0], ["Ir", "1d", 0, 0, 0.5], ["Ga", "2g", 0, 0.5, 0.7418]], "relaxed_in": "r²SCAN", "starting_structure": "a calculated one from the Open Quantum Materials Database"}, "ground_state": {"method": "r²SCAN", "program": "dft", "energy_above_hull_meV_per_atom": 0, "magnetic_order": "ferrimagnetic"}, "notes_on_the_results": {"notes": ["With 2% less and more volume (steps of 0.02 in ln V), and the shape and atoms relaxed, in the same magnetic order, the pressure changes by +4.04 and −3.68 GPa, which is a bulk modulus of 193 GPa. Each 1% of volume changes a by 0.32% and c by 0.35%.", "The integral of the spin density's size, which is 0.69 μB per atom, changes by −2.83% when squeezed and by +2.83% when stretched, so d ln m/d ln V is 1.41. The net moment changes by −0.002 and +0.004 μB per formula unit."]}, "run_times": {"this_property": ["r²SCAN relaxation in a fixed cell, 5 runs (8 atoms, 768 k-points, spin-polarised): from 8 s (1 step) to 42 s (2 steps) on 16 vCPUs, summing to 2.2 min."]}}